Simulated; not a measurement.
{"formula": "Tb", "space_group": "P6_3/mmc", "property": "relaxed structure and ground state", "method": {"name": "r²SCAN0", "program": "our DFT code", "in_general": "The crystal is relaxed with density functional theory in our DFT code, a plane-wave PAW code, using r²SCAN0, a hybrid of r²SCAN with a quarter of exact exchange, with spin. DFT starts from a learned potential's guess (PET-MAD or PET-OMat) where that lies near the starting structure, and from the starting structure too where the guess goes far. A few collinear magnetic orders are tried wherever a moment survives, and the relaxation keeps the starting symmetry unless such an order lowers it. All this is at 0 K, for perfectly ordered crystals, without zero-point energy, spin–orbit coupling, a Hubbard U or long-range dispersion forces. Here r²SCAN relaxes each crystal first and searches its magnetic orders. r²SCAN0 then relaxes it again on a coarser k-mesh, and its energy is corrected to the usual mesh by the change that r²SCAN shows between the two. In HSE06, where we tested it, that leaves an error of about 2 meV per atom in an insulator, and up to 20 in a metal. Where both functionals give a crystal no moments and a gap of over 0.15 eV, and r²SCAN shows that the coarser mesh displaces its structure, that is corrected in the same way.", "caveats": ["Holding 4f in the core can leave false steps in formation energy against La and Lu, which keep it in the valence. We haven't measured them in r²SCAN0. A frozen 4f shell overstates the lanthanides' contraction. In our r²SCAN tests against measured cells, insulators' volumes were typically 2% too large with Pr or Nd and 1 to 2% too small with Dy to Tm, against 0.5% too large with Y, La or Lu.", "In a magnetic alloy or element, r²SCAN0 has several states of the d orbitals, and one of lower symmetry may lie below this one. In our tests in HSE06 one did in four of eight such metals, by 0.04 to 0.21 eV per atom.", "Our PAW files hold the 4f electrons of Tb in the core, as those of a trivalent ion, so its 4f moments and levels are left out unless a method treats that shell by name."]}, "notes": ["Tb is calculated as trivalent, with its 4f electrons held in the core, so their moment and levels are left out. Its PAW file is pslibrary's, regenerated by Quantum ESPRESSO 7.5's atomic code with an added f projector that was set by agreement with VASP.", "Holding 4f in the core can leave false steps in formation energy against La and Lu, which keep it in the valence. We haven't measured them in r²SCAN0. A frozen 4f shell overstates the lanthanides' contraction. In our r²SCAN tests against measured cells, insulators' volumes were typically 2% too large with Pr or Nd and 1 to 2% too small with Dy to Tm, against 0.5% too large with Y, La or Lu.", "In a magnetic alloy or element, r²SCAN0 has several states of the d orbitals, and one of lower symmetry may lie below this one. In our tests in HSE06 one did in four of eight such metals, by 0.04 to 0.21 eV per atom.", "r²SCAN0 began from r²SCAN's result, and ran on a coarser k-mesh. Its energy is corrected to the usual mesh by the change that r²SCAN shows between the two, which in a metal leaves it uncertain by 5 to 20 meV per atom."], "structure": {"cell": {"a": 3.639, "c": 5.906}, "sites": [["Tb", "2c", "1/3", "2/3", 0.25]], "relaxed_in": "r²SCAN0", "starting_structure": "a measured one from the Crystallography Open Database", "before_relaxation": {"space_group": "P6_3/mmc", "cell": {"a": 3.601, "c": 5.694}, "sites": [["Tb", "2c", "1/3", "2/3", 0.25]]}}, "values": {"volume_Å3_per_atom": 33.87, "density_g_per_cm3": 7.79, "formation_energy_eV_per_atom": 0.0, "band_gap_eV": 0.0, "magnetic_order_without_4f_moments": "ferromagnetic", "net_spin_moment_without_4f_moments_μB_per_formula_unit": 0.75, "largest_atomic_spin_moment_without_4f_moments_μB": 0.44}, "measured": ["Measured at an unlisted temperature: a = 3.601 Å and c = 5.694 Å (Spedding et al., Acta Crystallographica, 1956; COD 9010992). The relaxed volume is 5.9% larger."], "notes_on_the_results": {"notes": ["Relaxed Tb: space group P6_3/mmc, 2 atoms in the primitive cell, 33.87 Å³ per atom, 7.79 g/cm³", "Neighbours: Tb has 12 Tb (6 at 3.62 and 6 at 3.64 Å) [anticuboctahedron].", "Formation energy: 0.000 eV per atom, from hcp Tb (space group P6_3/mmc, with weak ferromagnetic 5d moments in r²SCAN0).", "Magnetism: ferromagnetic, with a net moment of 0.75 μB per formula unit (μ₀M = 0.258 T). The moments within atomic spheres, whose radii are about 0.4 of each atom's shortest bond and so grow with it, are Tb 0.44 μB. Tb's 4f moment is left out, since its 4f electrons are held in the core. This order is the lowest that a search in r²SCAN found from seven collinear starts. In r²SCAN itself, the best order with opposed spins lies 17.8 meV per Tb above parallel spins.", "r²SCAN had relaxed the crystal to 32.90 Å³ per atom.", "Band gap (r²SCAN0): none, so it is a metal."]}, "run_times": {"this_calculation": ["Our DFT code, r²SCAN single point, 15 runs: from 2 s (2 atoms, 1,152 k-points, light settings) to 2.4 min (4 atoms, 576 k-points, spin-polarised, light settings) on 4 vCPUs, summing to 10 min.", "Our DFT code, r²SCAN relaxation, 6 runs (2 atoms): from 9 s (1,764 k-points, 5 steps) to 41 s (1,764 k-points, spin-polarised, 4 steps) on 4 vCPUs (AMD EPYC), summing to 2.1 min.", "Our DFT code, r²SCAN relaxation, 2 runs (2 atoms, 3,888 k-points, spin-polarised): 17 s (3 steps) and 21 s (2 steps) on 16 vCPUs (AMD EPYC).", "Our DFT code, r²SCAN0 single point, 2 runs (2 atoms, 847 k-points): 82 s and 3.1 min (spin-polarised) on 16 vCPUs (AMD EPYC).", "Our DFT code, r²SCAN0 relaxation (2 atoms, 847 k-points, spin-polarised, 5 steps): 9.2 min on 16 vCPUs (AMD EPYC).", "Together these used 4.6 vCPU-hours."]}}